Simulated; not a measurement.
{"formula": "La2NiRh4Ge3", "space_group": "P-4m2", "property": "relaxed structure and formation energy", "method": {"name": "r²SCAN", "program": "dft", "known_error": "On magnetic metals in our tests, it missed measured formation enthalpies by 0.08 eV per atom and volumes by 2% on average. Its competing phases and elements may have used any of our builds. Put on one zero, their energies agreed within 0.13 meV per atom in nine of ten, but about one magnetic run in fifty ended in another state."}, "notes": ["A learned potential took the relaxation's first steps, and DFT finished it. No distortion of lower symmetry was looked for, except any that an order of spins or orbitals brings, so the crystal may be unstable against one.", "The hull is built from a list of measured and predicted phases of these elements, in the same method. Most of those were relaxed by a learned potential and then loosely by DFT, which in a few left the potential's cell as it was.", "In our tests the cohesive energies of 22 transition metals missed by 0.4 eV per atom on average, and a compound carries its elements' errors in proportion.", "The states at the Fermi level are averaged over about 0.1 eV.", "A label such as Rh1 counts that element's sites, in the structure's order.", "The formation energy is relative to double hcp La, ferromagnetic fcc Ni, fcc Rh and diamond Ge.", "Our list of phases has no other structure of this formula, so none was compared.", "r²SCAN can give a metal moments that are too large, or that the real one lacks, and can choose the wrong order."], "caution": "Some of these results are doubtful; see the notes after them.", "values": {"formation_energy_eV_per_atom": -0.824, "energy_above_hull_meV_per_atom": 38, "cohesive_energy_eV_per_atom": 5.42, "band_gap_eV": 0.0, "states_at_fermi_level_per_eV_per_atom": 0.56, "unenhanced_sommerfeld_coefficient_mJ_per_K2_per_mol_of_atoms": 1.32, "density_g_per_cm3": 8.82, "volume_Å3_per_atom": 18.18, "magnetic_order": "antiferromagnetic", "kind_of_order_is_decided_in_this_method": false, "net_moment_μB_per_formula_unit": 0.0, "dimensions_of_bonding": 3, "is_polar": false, "nearest_neighbours_Å": {"Rh–Ge": 2.48, "Ni–Rh": 2.49, "La–Rh": 3.2}, "neighbours": {"La": "8 Rh (4 at 3.20 and 4 at 3.38 Å), 2 Ni at 3.25 Å and 6 Ge (2 at 3.25 and 4 at 3.27 Å)", "Ni": "4 Rh at 2.49 Å, 4 Ge at 2.98 Å and 4 La at 3.25 Å", "Rh1 and Rh2": "4 Ge at 2.48 Å, 4 Rh at 2.98 Å and 4 La at 3.38 Å", "Rh3": "2 Ni at 2.49 Å, 3 Ge at 2.49 Å and 4 La at 3.20 Å", "Ge1": "4 Rh at 2.49 Å, 4 Ni at 2.98 Å and 4 La at 3.25 Å", "Ge2": "5 Rh (4 at 2.48 and 1 at 2.49 Å) and 4 La at 3.27 Å"}, "shortest_distances_of_other_pairs_Å": {"Ge–Ge": 3.96}, "lowest_mixture_of_other_formulas": [{"formula": "LaRh2Ge", "space_group": "Cmcm", "share_of_atoms": 0.4, "formation_energy_eV_per_atom": -0.931, "structure_is_from": "OQMD"}, {"formula": "LaRh3Ge2", "space_group": "Imma", "share_of_atoms": 0.3, "formation_energy_eV_per_atom": -0.911, "structure_is_by_analogy": true}, {"formula": "LaNiRhGe2", "space_group": "P4/nmm", "share_of_atoms": 0.25, "formation_energy_eV_per_atom": -0.864, "structure_is_by_analogy": true}, {"formula": "Ni", "share_of_atoms": 0.05}], "energy_above_that_mixture_meV_per_atom": 38}, "structure": {"cell": {"a": 4.22, "c": 10.211}, "sites": [["La", "2g", 0, 0.5, 0.2419], ["Ni", "1a", 0, 0, 0], ["Rh", "1c", 0.5, 0.5, 0.5], ["Rh", "1d", 0, 0, 0.5], ["Rh", "2g", 0, 0.5, 0.8714], ["Ge", "1b", 0.5, 0.5, 0], ["Ge", "2g", 0, 0.5, 0.6276]], "relaxed_in": "r²SCAN", "before_relaxation": {"source": "a calculated one from the Alexandria database", "space_group": "P-4m2", "cell": {"a": 4.242, "c": 10.312}, "sites": [["La", "2g", 0, 0.5, 0.2419], ["Ni", "1a", 0, 0, 0], ["Rh", "1c", 0.5, 0.5, 0.5], ["Rh", "1d", 0, 0, 0.5], ["Rh", "2g", 0, 0.5, 0.869], ["Ge", "1b", 0.5, 0.5, 0], ["Ge", "2g", 0, 0.5, 0.6278]]}}, "notes_on_the_results": {"notes": ["The magnetic order is undecided, since the lowest states are too close to rank with confidence."]}, "run_times": {"relaxation_and_ground_state": ["The learned potential PET-OMat, first guess at the structure, which DFT may not use (10 atoms): 9 s on 4 vCPUs (AMD EPYC).", "r²SCAN single point, 6 runs (10 atoms): from 14 s (196 k-points, light settings) to 27 s (256 k-points, spin-polarised, light settings) on 4 vCPUs (AMD EPYC), summing to 2.3 min.", "r²SCAN single point, 6 runs (spin-polarised): from 19 s (20 atoms, 98 k-points, light settings) to 69 s (20 atoms, 288 k-points) on 16 vCPUs (AMD EPYC), summing to 3.2 min.", "r²SCAN relaxation (10 atoms, 200 k-points, spin-polarised, 6 steps): 31 s on 16 vCPUs (AMD EPYC).", "r²SCAN single point, 2 runs (20 atoms, spin-polarised, light settings): 37 s (100 k-points) and 44 s (108 k-points) on 16 vCPUs (AMD EPYC).", "r²SCAN single point with band energies (20 atoms, 288 k-points, bands at 77 k-points, spin-polarised): 98 s on 16 vCPUs (AMD EPYC).", "Together these used 2.0 vCPU-hours."]}}